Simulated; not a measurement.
{"formula": "Bi4Cu4Se9", "space_group": "Pnma", "property": "Bader charges", "method": {"name": "r²SCAN, with Bader's analysis of the density", "program": "our DFT code", "known_error": "In our tests on over 100 crystals, our DFT code's and VASP's mean charges of an element differed by 0.01 e in the median, and by about 0.3 e at most, in perchlorates, where our DFT code's match a calculation with all the electrons."}, "notes": ["Sites are numbered by element in the order of the structure's list, and are given only where an element's atoms differ by 0.05 e or more.", "A Bader charge is not an oxidation state: in a salt it's usually smaller, and in an alloy it also counts how the atoms share the space.", "Our own script averages the atoms' charges, and gives any maximum of the density on a bond between two like atoms of a non-metal or metalloid to those atoms.", "The values leave out spin–orbit coupling.", "The remaining notes are on the crystal's structure and ground state.", "The ground state's band edges weren't searched for again with spin–orbit coupling, so its gap with that may be too wide. The ground state's two gaps alone don't show whether spin–orbit coupling has inverted the bands.", "r²SCAN puts Cu's and Ag's filled d levels too high, so such a compound's gap is typically 0.6 to 1.1 eV too narrow, and can close.", "With spin–orbit coupling a gap in r²SCAN is usually too narrow, unless the bands are inverted, so it needn't be nearer the real one than the gap without."], "values": {"mean_charges_e": {"Bi": 1.1, "Cu": 0.41, "Se": -0.67}, "charges_of_unlike_sites_e": {"Se1": -0.81, "Se2": -0.75, "Se3": -0.77, "Se4": -0.71, "Se5": -0.38, "Se6": -0.42, "Se7": -0.68, "Se8": -0.74, "Se9": -0.76}, "mean_basin_volumes_Å3": {"Bi": 25.1, "Cu": 14.3, "Se": 28.6}}, "structure": {"cell": {"a": 33.021, "b": 4.099, "c": 12.275}, "sites": [["Bi", "4c", 0.0272, 0.25, 0.1254], ["Bi", "4c", 0.2205, 0.25, 0.8491], ["Bi", "4c", 0.3909, 0.25, 0.2572], ["Bi", "4c", 0.4105, 0.25, 0.8873], ["Cu", "4c", 0.0144, 0.25, 0.571], ["Cu", "4c", 0.1384, 0.25, 0.1091], ["Cu", "4c", 0.1957, 0.25, 0.5648], ["Cu", "4c", 0.3131, 0.25, 0.6445], ["Se", "4c", 0.0197, 0.25, 0.3649], ["Se", "4c", 0.0315, 0.25, 0.8857], ["Se", "4c", 0.0859, 0.25, 0.6045], ["Se", "4c", 0.1423, 0.25, 0.9144], ["Se", "4c", 0.1523, 0.25, 0.406], ["Se", "4c", 0.1941, 0.25, 0.2411], ["Se", "4c", 0.2643, 0.25, 0.5027], ["Se", "4c", 0.3144, 0.25, 0.1705], ["Se", "4c", 0.4015, 0.25, 0.6613]], "relaxed_in": "r²SCAN", "starting_structure": "a calculated one from the Open Quantum Materials Database"}, "ground_state": {"method": "r²SCAN", "program": "our DFT code", "energy_above_hull_meV_per_atom": 27, "magnetic_order": "none"}, "run_times": {"this_property": ["Our DFT code, r²SCAN single point with Bader charges (68 atoms, 30 k-points): 6.0 min on 16 vCPUs (Intel Xeon)."]}}